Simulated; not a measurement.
{"formula": "TiPdZn6", "space_group": "Amm2", "property": "plasma frequency and Fermi velocity", "method": {"name": "r²SCAN", "program": "The DFT code and BoltzTraP2 26.3.1", "known_error": "In our tests on 28 metals, its plasma frequencies missed the measured ones by 13% in the median and were mostly too high, most of all in the magnets Fe and FeSn, at 1.7 and 2.6 times the measured."}, "notes": ["BoltzTraP2 interpolated the bands from 777 irreducible k-points. The sums over the Fermi surface are at 300 K, without spin–orbit coupling, averaged over magnetic domains. The plasma frequency is Drude's, unscreened. All electrons are taken to have one mean free path λ, which isn't calculated. Correlations that make electrons heavier are left out.", "These are the figures of the magnetic order that is given, and can change much with that order.", "The remaining notes are on the crystal's structure and ground state.", "r²SCAN can give a metal moments that are too large, or that the real one lacks, and can choose the wrong order."], "caution": "The crystal's structure or ground state is in some doubt; see the notes after the results.", "structure": {"cell": {"a": 4.232, "b": 5.889, "c": 9.203}, "sites": [["Ti", "2a", 0, 0, 0], ["Pd", "2b", 0.5, 0, 0.2806], ["Zn", "2a", 0, 0, 0.4684], ["Zn", "2b", 0.5, 0, 0.8146], ["Zn", "4d", 0, 0.2245, 0.7321], ["Zn", "4e", 0.5, 0.2289, 0.5462]], "relaxed_in": "r²SCAN", "starting_structure": "a calculated one from the Alexandria database"}, "values": {"plasma_frequency_eV": 2.61, "rms_fermi_velocity_1e5_m_per_s": 3.46, "resistivity_times_mean_free_path_1e-16_ohm_m2": 27.3, "lowest_plasma_frequency_eV": 2.17, "highest_plasma_frequency_eV": 2.94, "resistivity_times_mean_free_path_along_best_axis_1e-16_ohm_m2": 24.6, "resistivity_times_mean_free_path_along_worst_axis_1e-16_ohm_m2": 33.7}, "ground_state": {"method": "r²SCAN", "program": "dft", "energy_above_hull_meV_per_atom": 80, "magnetic_order": "antiferromagnetic"}, "notes_on_the_results": {"notes": ["The plasma frequency is 2.94 eV along c, 2.67 along b and 2.17 along a, with a root mean square of 2.61. On their own k-mesh, these sums have 0.31 states per eV and atom at the Fermi level.", "The resistivity times λ is 24.6 × 10⁻¹⁶ Ω m² along c, 25.2 along b and 33.7 along a, with a harmonic mean of 27.3.", "The remaining notes are on the crystal's structure and ground state.", "Another structure of this formula, one from Alexandria in space group P4/mmm, lies 70 meV per atom below the crystal."]}, "run_times": {"this_property": ["r²SCAN single point with band energies, 5 runs (16 atoms, 384 k-points, spin-polarised): from 92 s (bands at 95 k-points) to 5.7 min (bands at 777 k-points) on 16 vCPUs (Intel Xeon), summing to 18 min.", "BoltzTraP2, band interpolation and Boltzmann transport, 3 runs (16 atoms, 12 bands): from 5 s (95 irreducible k-points) to 5 s (777 irreducible k-points) on 4 vCPUs (AMD EPYC), summing to 15 s.", "Together these used 4.7 vCPU-hours."]}}